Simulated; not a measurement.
{"material": "amorphous Si₀.₈Hf₀.₂O₂ on InAs", "family": "amorphous insulators on silicon, germanium and other cubic channels", "design": {"channel": "InAs", "host": "Si", "guest": "Hf", "share": 0.2, "nitrogen": 0}, "what": "one periodic stack of amorphous Si₀.₈Hf₀.₂O₂ and InAs(001), with two interfaces", "formula": "Hf11In48As40O122Si44", "method": "A stack is periodic, with two abrupt interfaces on InAs(001), and has no native oxide, interlayer, hydrogen or fixed charge. Both of the channel's faces end in In. The insulator has just enough extra anions to take the electrons of the faces' cut bonds. The insulator was melted and quenched between the faces by the learned potential PET-MAD, with every mass set to 25 u, under restraints that keep the channel whole, its back bonds free of anions, the anions apart and the film unpolarised. Then r²SCAN relaxed it for up to about eight steps at one k-point, with the channel's inner planes held, and lined up the two sides by the potentials at their atoms. The insulator's edges are medians over 6 cells of the glass alone, which PET-MAD quenched and r²SCAN relaxed. They are from PBE0 with 1/ε∞ of exact exchange, in one snapshot of PET-MAD's zero-point and 300 K vibrations. The channel's edges are HSE06's at r²SCAN's lattice, with the valence edge raised as spin–orbit coupling raises r²SCAN's. The code is our DFT code, but for the channel's lattice and spin–orbit shift and the glass's ε∞, which are VASP's.", "check_against_measurements": {"summary": "This method failed its check, against internal photoemission from one group on 12 channels and photoemission from seven groups on silicon. Between channels, a change in the insulator's conduction edge over the channel's valence edge was 0.68 eV off (root mean square), where 0.5 was allowed and predicting no change gives 0.70. A change of insulator was 0.69 eV off for electrons, against 0.64, and 0.87 for holes, against 0.92. Without silica, both were about twice as far off as predicting no change. Against internal photoemission, the conduction edges of insulators other than silica lay 0.5 eV too low on silicon, on average, and 0.5 eV too high on germanium. Barriers for holes were 0.7 eV too high on average, and Al₂O₃'s and HfO₂'s on silicon 0.9 to 2.3 eV too high. Nine of the alloy channels weren't compared, SiGe among them. The channel's gap, which the barrier for electrons subtracts, is unchecked, as are the density, the permittivity and the bonds.", "properties": {}}, "caveats": ["The potential feels no long-range field, and it sets where the ions near the interface end up, and so the interface's dipole. Melting eight pairs again in r²SCAN moved their mean barriers by up to 0.7 eV, and the standard errors leave that out.", "A stack has a gap if r²SCAN gives it over 0.3 eV at its one k-point. The others are averaged in, and the mean is unsound if they are the majority.", "By our own rule, a cell is partly crystallised if its cations' strongest Bragg peak is over half a perfect crystal's. Glassy ones have 0.15 to 0.4 of it, and some lie between.", "The hybrid's gaps of these glasses can miss those of real films by about 2 eV either way. Silica's is 9.9 eV against a measured 8.9 (Afanas'ev and Stesmans, 2000)."], "this_stack": {"electron_barrier_ev": 4.983, "hole_barrier_ev": 3.737, "r2scan_gap_at_one_k_point_ev": 1.218}, "mean_of_all_stacks": {"electron_barrier_ev": 4.952, "hole_barrier_ev": 3.768, "percent_with_a_gap": 100.0}, "partly_crystallised": false, "strongest_bragg_peak_of_the_cations": 0.183, "mean_atom_of_the_channel_faces": {"bonds_to_insulator_anions": 2.438, "bonds_to_insulator_cations": 0.188, "bonds_along_the_face": 0.125, "share_with_under_four_bonds": 0.125}, "largest_force_left_ev_angstrom": 0.047, "quench_ps": 13.8, "structure_from_learned_potential": {"lattice_angstrom": [[12.219, 0.0, 0.0], [0.0, 12.219, 0.0], [0.0, 0.0, 34.552]], "sites_fractional": [["In", 0.9805, 0.9788, 0.4352], ["In", 0.3035, 0.2683, 0.455], ["In", 0.9746, 0.4676, 0.4342], ["In", 0.2174, 0.7513, 0.449], ["In", 0.5407, 0.0312, 0.4253], ["In", 0.7239, 0.2487, 0.4471], ["In", 0.4988, 0.5064, 0.4367], ["In", 0.8785, 0.7202, 0.4564], ["As", 0.1446, 0.3655, 0.4048], ["As", 0.3787, 0.1403, 0.3951], ["As", 0.1297, 0.8774, 0.3947], ["As", 0.3685, 0.6438, 0.4022], ["As", 0.627, 0.3806, 0.3948], ["As", 0.8675, 0.1333, 0.4009], ["As", 0.6463, 0.8595, 0.4023], ["As", 0.8867, 0.6227, 0.3907], ["In", 0.0053, 0.249, 0.3561], ["In", 0.2571, 0.0087, 0.3529], ["In", 0.0073, 0.7554, 0.3501], ["In", 0.2515, 0.5032, 0.3564], ["In", 0.5045, 0.2569, 0.3511], ["In", 0.7481, 0.9975, 0.3549], ["In", 0.5074, 0.7593, 0.3556], ["In", 0.7479, 0.5005, 0.3512], ["As", 0.125, 0.125, 0.3094], ["As", 0.375, 0.375, 0.3094], ["As", 0.125, 0.625, 0.3094], ["As", 0.375, 0.875, 0.3094], ["As", 0.625, 0.125, 0.3094], ["As", 0.875, 0.375, 0.3094], ["As", 0.625, 0.625, 0.3094], ["As", 0.875, 0.875, 0.3094], ["In", 0.0, 0.0, 0.2652], ["In", 0.25, 0.25, 0.2652], ["In", 0.0, 0.5, 0.2652], ["In", 0.25, 0.75, 0.2652], ["In", 0.5, 0.0, 0.2652], ["In", 0.75, 0.25, 0.2652], ["In", 0.5, 0.5, 0.2652], ["In", 0.75, 0.75, 0.2652], ["As", 0.125, 0.375, 0.221], ["As", 0.375, 0.125, 0.221], ["As", 0.125, 0.875, 0.221], ["As", 0.375, 0.625, 0.221], ["As", 0.625, 0.375, 0.221], ["As", 0.875, 0.125, 0.221], ["As", 0.625, 0.875, 0.221], ["As", 0.875, 0.625, 0.221], ["In", 0.0, 0.25, 0.1768], ["In", 0.25, 0.0, 0.1768], ["In", 0.0, 0.75, 0.1768], ["In", 0.25, 0.5, 0.1768], ["In", 0.5, 0.25, 0.1768], ["In", 0.75, 0.0, 0.1768], ["In", 0.5, 0.75, 0.1768], ["In", 0.75, 0.5, 0.1768], ["As", 0.125, 0.125, 0.1326], ["As", 0.375, 0.375, 0.1326], ["As", 0.125, 0.625, 0.1326], ["As", 0.375, 0.875, 0.1326], ["As", 0.625, 0.125, 0.1326], ["As", 0.875, 0.375, 0.1326], ["As", 0.625, 0.625, 0.1326], ["As", 0.875, 0.875, 0.1326], ["In", 0.9833, 0.0157, 0.0905], ["In", 0.2467, 0.2581, 0.0908], ["In", 0.9916, 0.5096, 0.0885], ["In", 0.2418, 0.7602, 0.0896], ["In", 0.5016, 0.9998, 0.0898], ["In", 0.7445, 0.2578, 0.0885], ["In", 0.4863, 0.5128, 0.0893], ["In", 0.7494, 0.7511, 0.0904], ["As", 0.1283, 0.3882, 0.0491], ["As", 0.3791, 0.1351, 0.0483], ["As", 0.1069, 0.8879, 0.05], ["As", 0.3607, 0.6363, 0.0443], ["As", 0.6253, 0.4005, 0.0462], ["As", 0.8618, 0.1332, 0.041], ["As", 0.6289, 0.877, 0.0468], ["As", 0.8609, 0.63, 0.0433], ["In", 0.0, 0.2679, 0.0069], ["In", 0.2171, 0.034, 0.0138], ["In", 0.9808, 0.767, 0.0031], ["In", 0.2156, 0.5323, 0.0009], ["In", 0.5134, 0.2571, 0.0088], ["In", 0.7488, 0.9913, 0.9985], ["In", 0.4935, 0.7627, 0.005], ["In", 0.7245, 0.5168, 0.9913], ["Hf", 0.0206, 0.0399, 0.6752], ["O", 0.4693, 0.6812, 0.9119], ["O", 0.898, 0.3072, 0.6571], ["O", 0.8412, 0.4861, 0.5492], ["Si", 0.5845, 0.9465, 0.9251], ["Hf", 0.2092, 0.1936, 0.9364], ["O", 0.3769, 0.8738, 0.9858], ["Hf", 0.5282, 0.9679, 0.8346], ["Si", 0.5843, 0.7323, 0.7093], ["O", 0.8649, 0.9264, 0.5568], ["O", 0.6276, 0.9007, 0.7983], ["O", 0.5771, 0.8147, 0.6719], ["Si", 0.8333, 0.149, 0.8913], ["O", 0.1929, 0.3828, 0.7958], ["Si", 0.7022, 0.7383, 0.6037], ["O", 0.5309, 0.1348, 0.8406], ["Hf", 0.4964, 0.1984, 0.777], ["O", 0.2166, 0.9483, 0.6047], ["O", 0.9124, 0.6343, 0.8713], ["Si", 0.652, 0.6291, 0.8445], ["O", 0.8519, 0.5862, 0.9534], ["O", 0.4389, 0.6171, 0.5823], ["O", 0.6129, 0.6087, 0.6957], ["O", 0.0216, 0.953, 0.7781], ["Si", 0.3485, 0.7761, 0.7436], ["Si", 0.546, 0.3719, 0.5027], ["O", 0.3205, 0.496, 0.9581], ["Hf", 0.9685, 0.1555, 0.5136], ["O", 0.7213, 0.4342, 0.6672], ["O", 0.061, 0.4489, 0.5326], ["O", 0.7404, 0.7072, 0.5597], ["O", 0.123, 0.741, 0.5518], ["Si", 0.6759, 0.3071, 0.9266], ["O", 0.4485, 0.0322, 0.7864], ["O", 0.9318, 0.5666, 0.4851], ["Si", 0.8176, 0.941, 0.5128], ["O", 0.9413, 0.9435, 0.7107], ["O", 0.3855, 0.3199, 0.7706], ["Si", 0.94, 0.4006, 0.5545], ["Hf", 0.17, 0.1202, 0.5894], ["Si", 0.3025, 0.4422, 0.9161], ["Si", 0.1433, 0.341, 0.5226], ["O", 0.1466, 0.5737, 0.6784], ["O", 0.6262, 0.1466, 0.7485], ["O", 0.3477, 0.4356, 0.6057], ["O", 0.4592, 0.3513, 0.4665], ["O", 0.3496, 0.6077, 0.6531], ["O", 0.6012, 0.8214, 0.944], ["O", 0.8849, 0.8828, 0.4765], ["O", 0.2159, 0.7749, 0.6485], ["O", 0.9865, 0.7962, 0.8294], ["O", 0.7443, 0.1543, 0.8565], ["Si", 0.2043, 0.023, 0.4929], ["Si", 0.0906, 0.3135, 0.8132], ["Hf", 0.2308, 0.8589, 0.5531], ["O", 0.0448, 0.9354, 0.933], ["O", 0.8302, 0.3971, 0.4562], ["Si", 0.9533, 0.4986, 0.9614], ["Si", 0.5105, 0.932, 0.6699], ["Si", 0.4167, 0.5405, 0.6201], ["O", 0.582, 0.5026, 0.4935], ["O", 0.3147, 0.3097, 0.9212], ["O", 0.7929, 0.2405, 0.9228], ["O", 0.3316, 0.7378, 0.7875], ["Si", 0.0639, 0.8991, 0.8179], ["O", 0.9834, 0.3758, 0.597], ["O", 0.2195, 0.6161, 0.4878], ["Si", 0.9124, 0.9255, 0.9285], ["O", 0.8305, 0.8641, 0.775], ["O", 0.9031, 0.3992, 0.9868], ["O", 0.6136, 0.1329, 0.4616], ["Si", 0.4113, 0.0116, 0.7411], ["O", 0.6023, 0.264, 0.9615], ["O", 0.3255, 0.9077, 0.741], ["O", 0.0747, 0.0417, 0.4817], ["O", 0.1611, 0.1042, 0.8948], ["Si", 0.5909, 0.6954, 0.929], ["O", 0.8707, 0.8886, 0.9725], ["Hf", 0.8094, 0.5344, 0.8948], ["O", 0.1309, 0.1682, 0.9885], ["Si", 0.711, 0.8118, 0.7818], ["O", 0.7752, 0.2637, 0.7154], ["Si", 0.6781, 0.7435, 0.5201], ["Si", 0.016, 0.3083, 0.6358], ["O", 0.399, 0.8763, 0.8432], ["O", 0.0653, 0.1816, 0.6326], ["O", 0.0489, 0.7387, 0.4704], ["O", 0.3827, 0.917, 0.6552], ["O", 0.8308, 0.0692, 0.5025], ["O", 0.3798, 0.8132, 0.5622], ["O", 0.6127, 0.2983, 0.8859], ["Hf", 0.7644, 0.4879, 0.4983], ["O", 0.1723, 0.9818, 0.6747], ["O", 0.6037, 0.6334, 0.9706], ["O", 0.0854, 0.2639, 0.4916], ["O", 0.573, 0.0265, 0.6452], ["O", 0.7815, 0.8342, 0.6192], ["Si", 0.2629, 0.3421, 0.7566], ["O", 0.0858, 0.7527, 0.8948], ["O", 0.4691, 0.7369, 0.7315], ["O", 0.2698, 0.364, 0.5106], ["Si", 0.1427, 0.4461, 0.693], ["O", 0.0611, 0.5536, 0.9773], ["O", 0.3125, 0.6893, 0.8585], ["O", 0.2531, 0.4289, 0.7196], ["O", 0.005, 0.1719, 0.7103], ["O", 0.7111, 0.4362, 0.9336], ["Si", 0.9036, 0.9601, 0.7548], ["Si", 0.1292, 0.8291, 0.9299], ["Si", 0.9682, 0.7517, 0.8725], ["O", 0.575, 0.779, 0.5973], ["O", 0.7103, 0.6282, 0.6295], ["O", 0.1272, 0.1941, 0.8299], ["Si", 0.0713, 0.3966, 0.8958], ["O", 0.5474, 0.7249, 0.5252], ["O", 0.6377, 0.0265, 0.9567], ["O", 0.2647, 0.7096, 0.7167], ["O", 0.1684, 0.2826, 0.5644], ["O", 0.7615, 0.0474, 0.611], ["Si", 0.6901, 0.0917, 0.6474], ["O", 0.6265, 0.9462, 0.8817], ["Si", 0.3463, 0.9357, 0.9461], ["O", 0.5205, 0.6225, 0.8425], ["Si", 0.0509, 0.2701, 0.7364], ["Hf", 0.081, 0.6307, 0.5119], ["O", 0.1207, 0.7661, 0.9706], ["O", 0.0275, 0.1092, 0.5606], ["Si", 0.6467, 0.5406, 0.6573], ["O", 0.1199, 0.3749, 0.6537], ["O", 0.213, 0.026, 0.5403], ["Si", 0.2506, 0.9047, 0.6486], ["O", 0.9535, 0.9705, 0.628], ["O", 0.6789, 0.662, 0.8943], ["O", 0.5115, 0.9644, 0.715], ["O", 0.3228, 0.1796, 0.5946], ["O", 0.6928, 0.2262, 0.6458], ["O", 0.9549, 0.1728, 0.8752], ["O", 0.9998, 0.2864, 0.7802], ["O", 0.6744, 0.3319, 0.501], ["O", 0.9607, 0.4581, 0.9144], ["O", 0.8488, 0.0362, 0.9168], ["Si", 0.8444, 0.9448, 0.6036], ["O", 0.6774, 0.763, 0.7403], ["O", 0.8331, 0.0746, 0.7577], ["Si", 0.0698, 0.1162, 0.8615], ["O", 0.293, 0.0541, 0.959], ["O", 0.1892, 0.8579, 0.8229], ["O", 0.3936, 0.1366, 0.7309], ["O", 0.5338, 0.5006, 0.6369], ["O", 0.1796, 0.4706, 0.8994], ["O", 0.0428, 0.3975, 0.7196], ["O", 0.2863, 0.1108, 0.4763], ["O", 0.8857, 0.8297, 0.898], ["O", 0.7016, 0.873, 0.5115], ["O", 0.487, 0.337, 0.5422], ["O", 0.2376, 0.8896, 0.4911], ["O", 0.7194, 0.5165, 0.8477], ["O", 0.9017, 0.2929, 0.5324], ["O", 0.6129, 0.2912, 0.8079], ["O", 0.0408, 0.9929, 0.8499], ["Si", 0.3052, 0.7942, 0.8285], ["Hf", 0.3425, 0.3179, 0.568], ["Si", 0.745, 0.1382, 0.7295], ["O", 0.7079, 0.713, 0.815], ["Si", 0.4176, 0.6214, 0.8732], ["Si", 0.2437, 0.6643, 0.6736], ["O", 0.0402, 0.3781, 0.851], ["O", 0.746, 0.0643, 0.6892], ["O", 0.1821, 0.2425, 0.7421], ["O", 0.387, 0.4975, 0.8854], ["Si", 0.771, 0.3102, 0.6712], ["O", 0.2528, 0.8707, 0.9218], ["Si", 0.6301, 0.2247, 0.8468], ["O", 0.4523, 0.965, 0.9206], ["O", 0.7333, 0.6622, 0.4876], ["O", 0.0842, 0.2984, 0.9268], ["Si", 0.4837, 0.7336, 0.5669]]}, "structure_after_r2scan": {"lattice_angstrom": [[12.219, 0.0, 0.0], [0.0, 12.219, 0.0], [0.0, 0.0, 34.552]], "sites_fractional": [["In", 0.984, 0.9529, 0.4345], ["In", 0.3087, 0.2392, 0.4549], ["In", 0.9749, 0.448, 0.4329], ["In", 0.2233, 0.7204, 0.4484], ["In", 0.5326, 0.0168, 0.4248], ["In", 0.7305, 0.2273, 0.446], ["In", 0.5013, 0.4866, 0.4387], ["In", 0.8851, 0.6915, 0.4563], ["As", 0.1465, 0.3518, 0.4047], ["As", 0.3774, 0.13, 0.3927], ["As", 0.1359, 0.8581, 0.3947], ["As", 0.3751, 0.6271, 0.4022], ["As", 0.6313, 0.3681, 0.3951], ["As", 0.8757, 0.1158, 0.4017], ["As", 0.6449, 0.8508, 0.4025], ["As", 0.89, 0.6068, 0.3892], ["In", 0.0038, 0.2452, 0.3566], ["In", 0.249, 0.0005, 0.3529], ["In", 0.0026, 0.7498, 0.3503], ["In", 0.247, 0.4961, 0.3569], ["In", 0.5026, 0.2544, 0.3512], ["In", 0.7446, 0.9927, 0.3556], ["In", 0.5053, 0.7551, 0.3558], ["In", 0.7429, 0.4957, 0.3514], ["As", 0.125, 0.125, 0.3094], ["As", 0.375, 0.375, 0.3094], ["As", 0.125, 0.625, 0.3094], ["As", 0.375, 0.875, 0.3094], ["As", 0.625, 0.125, 0.3094], ["As", 0.875, 0.375, 0.3094], ["As", 0.625, 0.625, 0.3094], ["As", 0.875, 0.875, 0.3094], ["In", 0.0, 0.0, 0.2652], ["In", 0.25, 0.25, 0.2652], ["In", 0.0, 0.5, 0.2652], ["In", 0.25, 0.75, 0.2652], ["In", 0.5, 0.0, 0.2652], ["In", 0.75, 0.25, 0.2652], ["In", 0.5, 0.5, 0.2652], ["In", 0.75, 0.75, 0.2652], ["As", 0.125, 0.375, 0.221], ["As", 0.375, 0.125, 0.221], ["As", 0.125, 0.875, 0.221], ["As", 0.375, 0.625, 0.221], ["As", 0.625, 0.375, 0.221], ["As", 0.875, 0.125, 0.221], ["As", 0.625, 0.875, 0.221], ["As", 0.875, 0.625, 0.221], ["In", 0.0, 0.25, 0.1768], ["In", 0.25, 0.0, 0.1768], ["In", 0.0, 0.75, 0.1768], ["In", 0.25, 0.5, 0.1768], ["In", 0.5, 0.25, 0.1768], ["In", 0.75, 0.0, 0.1768], ["In", 0.5, 0.75, 0.1768], ["In", 0.75, 0.5, 0.1768], ["As", 0.125, 0.125, 0.1326], ["As", 0.375, 0.375, 0.1326], ["As", 0.125, 0.625, 0.1326], ["As", 0.375, 0.875, 0.1326], ["As", 0.625, 0.125, 0.1326], ["As", 0.875, 0.375, 0.1326], ["As", 0.625, 0.625, 0.1326], ["As", 0.875, 0.875, 0.1326], ["In", 0.9868, 0.0108, 0.0896], ["In", 0.2434, 0.2613, 0.0895], ["In", 0.9972, 0.5026, 0.0873], ["In", 0.2493, 0.7518, 0.0891], ["In", 0.5045, 0.9964, 0.0895], ["In", 0.7484, 0.2513, 0.0876], ["In", 0.4893, 0.5082, 0.0887], ["In", 0.755, 0.745, 0.0891], ["As", 0.1356, 0.3928, 0.0442], ["As", 0.3771, 0.1309, 0.0485], ["As", 0.1102, 0.8775, 0.05], ["As", 0.3617, 0.626, 0.042], ["As", 0.6217, 0.3873, 0.0456], ["As", 0.8625, 0.1229, 0.0395], ["As", 0.6301, 0.8714, 0.0459], ["As", 0.859, 0.6139, 0.0417], ["In", 0.0048, 0.2584, 0.008], ["In", 0.226, 0.0182, 0.0142], ["In", 0.9817, 0.7568, 0.0061], ["In", 0.206, 0.5596, 0.9922], ["In", 0.5064, 0.2483, 0.0063], ["In", 0.7469, 0.9823, 0.9954], ["In", 0.4989, 0.7512, 0.0042], ["In", 0.7215, 0.4862, 0.9885], ["Hf", 0.0204, 0.0003, 0.6747], ["O", 0.4614, 0.6481, 0.9097], ["O", 0.8949, 0.2642, 0.6538], ["O", 0.8468, 0.449, 0.5488], ["Si", 0.5802, 0.9102, 0.9224], ["Hf", 0.2042, 0.1714, 0.9377], ["O", 0.376, 0.8571, 0.986], ["Hf", 0.5257, 0.9248, 0.8324], ["Si", 0.5828, 0.6894, 0.7076], ["O", 0.8694, 0.8862, 0.5563], ["O", 0.626, 0.8655, 0.7947], ["O", 0.5741, 0.7721, 0.6704], ["Si", 0.8339, 0.1144, 0.8901], ["O", 0.1894, 0.3455, 0.7939], ["Si", 0.706, 0.6922, 0.6011], ["O", 0.5275, 0.0903, 0.8403], ["Hf", 0.4928, 0.1574, 0.7765], ["O", 0.2182, 0.9106, 0.6033], ["O", 0.9053, 0.6033, 0.8707], ["Si", 0.6429, 0.5955, 0.8431], ["O", 0.8417, 0.5574, 0.9498], ["O", 0.4416, 0.5778, 0.579], ["O", 0.6145, 0.5675, 0.693], ["O", 0.016, 0.9194, 0.7795], ["Si", 0.3467, 0.7327, 0.7417], ["Si", 0.5497, 0.3429, 0.5023], ["O", 0.3106, 0.4942, 0.9538], ["Hf", 0.9749, 0.1174, 0.5128], ["O", 0.7172, 0.3886, 0.6645], ["O", 0.0651, 0.411, 0.5309], ["O", 0.7409, 0.6639, 0.5562], ["O", 0.132, 0.706, 0.5488], ["Si", 0.6762, 0.2701, 0.9262], ["O", 0.4454, 0.9914, 0.785], ["O", 0.9336, 0.5393, 0.4856], ["Si", 0.8226, 0.9063, 0.5126], ["O", 0.9433, 0.9048, 0.7107], ["O", 0.3821, 0.2785, 0.7694], ["Si", 0.9446, 0.3625, 0.5533], ["Hf", 0.1751, 0.082, 0.5889], ["Si", 0.2938, 0.4209, 0.9159], ["Si", 0.1467, 0.3028, 0.5211], ["O", 0.1464, 0.5316, 0.6752], ["O", 0.6219, 0.1078, 0.7469], ["O", 0.3454, 0.3996, 0.6029], ["O", 0.4635, 0.3282, 0.4653], ["O", 0.3485, 0.5723, 0.6495], ["O", 0.5887, 0.7872, 0.944], ["O", 0.8927, 0.8523, 0.4761], ["O", 0.211, 0.735, 0.6463], ["O", 0.9856, 0.7635, 0.8315], ["O", 0.7406, 0.1127, 0.8566], ["Si", 0.2131, 0.9893, 0.4917], ["Si", 0.0879, 0.2763, 0.8119], ["Hf", 0.237, 0.8252, 0.5516], ["O", 0.0457, 0.8932, 0.9379], ["O", 0.8306, 0.3773, 0.4544], ["Si", 0.9433, 0.4708, 0.9577], ["Si", 0.5078, 0.8892, 0.6689], ["Si", 0.4162, 0.5033, 0.6173], ["O", 0.5832, 0.4755, 0.4955], ["O", 0.3092, 0.2914, 0.9265], ["O", 0.7948, 0.2081, 0.9208], ["O", 0.3261, 0.6942, 0.7854], ["Si", 0.0625, 0.8646, 0.8185], ["O", 0.9889, 0.3343, 0.5953], ["O", 0.2252, 0.5763, 0.4848], ["Si", 0.9131, 0.8931, 0.9304], ["O", 0.8292, 0.8225, 0.7733], ["O", 0.8926, 0.3758, 0.9849], ["O", 0.6098, 0.1214, 0.4585], ["Si", 0.409, 0.9702, 0.7397], ["O", 0.6142, 0.2261, 0.9639], ["O", 0.3252, 0.8646, 0.7391], ["O", 0.0828, 0.0071, 0.481], ["O", 0.1569, 0.079, 0.8961], ["Si", 0.5819, 0.6606, 0.9278], ["O", 0.8665, 0.8652, 0.9742], ["Hf", 0.8009, 0.501, 0.8923], ["O", 0.1321, 0.15, 0.99], ["Si", 0.7083, 0.7731, 0.7797], ["O", 0.7728, 0.2194, 0.7125], ["Si", 0.6792, 0.7097, 0.5177], ["Si", 0.0157, 0.266, 0.6346], ["O", 0.3972, 0.8329, 0.84], ["O", 0.0652, 0.1399, 0.631], ["O", 0.0579, 0.7009, 0.4676], ["O", 0.3804, 0.873, 0.654], ["O", 0.8345, 0.0344, 0.5023], ["O", 0.3839, 0.7768, 0.5614], ["O", 0.6061, 0.2521, 0.887], ["Hf", 0.7672, 0.4613, 0.4987], ["O", 0.1715, 0.9418, 0.6734], ["O", 0.599, 0.598, 0.9684], ["O", 0.0913, 0.2259, 0.4895], ["O", 0.5689, 0.9831, 0.6434], ["O", 0.7884, 0.7849, 0.6169], ["Si", 0.2601, 0.3029, 0.7554], ["O", 0.0831, 0.7149, 0.8976], ["O", 0.4672, 0.6919, 0.7298], ["O", 0.2734, 0.3274, 0.5092], ["Si", 0.1416, 0.4055, 0.6915], ["O", 0.054, 0.5211, 0.9711], ["O", 0.3031, 0.6515, 0.8569], ["O", 0.2517, 0.3886, 0.718], ["O", 0.0023, 0.1342, 0.7087], ["O", 0.7051, 0.401, 0.9307], ["Si", 0.9014, 0.921, 0.7545], ["Si", 0.132, 0.7903, 0.932], ["Si", 0.9659, 0.7179, 0.8743], ["O", 0.5801, 0.7367, 0.5954], ["O", 0.7118, 0.5806, 0.626], ["O", 0.1275, 0.1576, 0.8284], ["Si", 0.0639, 0.3655, 0.894], ["O", 0.5481, 0.694, 0.5227], ["O", 0.6402, 0.9939, 0.9507], ["O", 0.2635, 0.668, 0.714], ["O", 0.1725, 0.2423, 0.5623], ["O", 0.7585, 0.9979, 0.6102], ["Si", 0.687, 0.0458, 0.646], ["O", 0.6221, 0.8961, 0.8792], ["Si", 0.3437, 0.9118, 0.9452], ["O", 0.5117, 0.5893, 0.8402], ["Si", 0.0485, 0.2316, 0.7352], ["Hf", 0.0896, 0.5937, 0.5102], ["O", 0.1307, 0.7239, 0.9732], ["O", 0.0335, 0.0681, 0.5592], ["Si", 0.6456, 0.4973, 0.6549], ["O", 0.1196, 0.3316, 0.6528], ["O", 0.2237, 0.9942, 0.5389], ["Si", 0.2484, 0.8637, 0.6472], ["O", 0.9536, 0.9289, 0.6279], ["O", 0.6692, 0.6298, 0.8922], ["O", 0.5097, 0.9235, 0.7137], ["O", 0.3271, 0.1419, 0.5937], ["O", 0.6916, 0.18, 0.6431], ["O", 0.9522, 0.1384, 0.8714], ["O", 0.9974, 0.2478, 0.7788], ["O", 0.6794, 0.3064, 0.5001], ["O", 0.9506, 0.4247, 0.9112], ["O", 0.8564, 0.0058, 0.9172], ["Si", 0.8463, 0.8997, 0.6031], ["O", 0.6756, 0.7224, 0.7384], ["O", 0.8285, 0.0341, 0.7563], ["Si", 0.0707, 0.0834, 0.8613], ["O", 0.2906, 0.0305, 0.9571], ["O", 0.1871, 0.8205, 0.8201], ["O", 0.3894, 0.0947, 0.7293], ["O", 0.5318, 0.4611, 0.6344], ["O", 0.1718, 0.4403, 0.8969], ["O", 0.0407, 0.3586, 0.718], ["O", 0.2945, 0.0744, 0.4726], ["O", 0.8859, 0.7978, 0.8999], ["O", 0.7066, 0.8387, 0.5102], ["O", 0.4896, 0.2996, 0.5406], ["O", 0.2452, 0.8557, 0.49], ["O", 0.71, 0.4826, 0.8458], ["O", 0.9081, 0.2559, 0.5301], ["O", 0.6085, 0.2485, 0.8085], ["O", 0.0482, 0.9574, 0.8513], ["Si", 0.3004, 0.7535, 0.826], ["Hf", 0.346, 0.2793, 0.5667], ["Si", 0.7403, 0.0958, 0.7279], ["O", 0.7008, 0.6773, 0.8134], ["Si", 0.4104, 0.5865, 0.8715], ["Si", 0.2418, 0.6241, 0.671], ["O", 0.0365, 0.3421, 0.8491], ["O", 0.7404, 0.0195, 0.6882], ["O", 0.1793, 0.2036, 0.7407], ["O", 0.3808, 0.4621, 0.883], ["Si", 0.7683, 0.2655, 0.6685], ["O", 0.2522, 0.8381, 0.9226], ["Si", 0.6251, 0.1814, 0.8475], ["O", 0.4487, 0.9354, 0.9183], ["O", 0.733, 0.6322, 0.4839], ["O", 0.0764, 0.2694, 0.9257], ["Si", 0.4869, 0.6956, 0.5651]]}, "definitions": "The barrier for holes is the channel's valence edge less the insulator's, and that for electrons is the insulator's conduction edge less the channel's. By our own rule, the glass's valence edge passes over one filled level for every 20 anions, which in oxides usually puts it 0.2 to 0.7 eV under the highest, and with nitrogen can put it further. Its conduction edge passes over up to as many empty levels that are spread over fewer than ten atoms.", "run_times": ["r²SCAN and HSE06 on the channel's crystal in our DFT code (8 atoms): 52 s on 16 vCPUs (AMD EPYC).", "melt, quench and vibrations of the glass with PET-MAD, 6 runs (105 atoms): 878 to 936 s each on 4 vCPUs (Intel Xeon).", "r²SCAN relaxation of the glass in our DFT code, 6 runs (105 atoms): 92 to 231 s each on 16 vCPUs (AMD EPYC, Intel Xeon).", "levels of the glass in our DFT code, once with HSE06 and twice with dielectric-dependent PBE0, 6 runs (105 atoms): 227 to 608 s each on 16 vCPUs (AMD EPYC, Intel Xeon).", "melt and quench of the insulator on the channel with PET-MAD, 10 runs (265 atoms): 1,218 to 4,780 s each on 16 vCPUs (AMD EPYC).", "r²SCAN relaxation of the stack in our DFT code, 10 runs (265 atoms): 267 to 689 s each on 16 vCPUs (AMD EPYC, Intel Xeon)."]}